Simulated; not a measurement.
{"formula": "PrRuSn", "space_group": "Pnma", "property": "orbital make-up of the electronic states", "method": {"name": "r²SCAN, with Löwdin's projections of the states", "program": "our DFT code", "known_error": "In our tests on 61 crystals, our DFT code and VASP agreed within 0.05 eV on a centre and 1 point on a share nine times in ten, but another choice of orbitals often changes a share by 10 to 60% of itself, and typically moves a centre by 0.1 eV, or by 0.3 for an early metal's d and 0.7 for a metal's p."}, "notes": ["Our DFT code projects the states on free atoms' orbitals, made orthogonal by Löwdin's method, and our own script averages over energy, so counts and shares are approximate.", "A shell's centre is the mean energy of the middle 80% of its filled states, over all its element's atoms, and its marks are the means around their 10% and 90% points. Its count includes its share of the bonds, so a formally empty shell has one too.", "Energies are from the Fermi level, and states are counted down to −12 eV, or −17 for Pr 5d, Sn 5s and Sn 5p. A shell may have gaps between its marks, so its centre is a mean and needn't be a level. Weight in a distant band can pull a mark far out, and the centre too.", "Densities of states are of both spins, and are converged to about 5%, except beside narrow peaks and in dips. Those at the Fermi level are averaged over about 0.1 eV, so beside a steep edge they take in its tail.", "The rest of the states lies in shells that aren't named, such as most elements' outer s, or in no orbital, as between the atoms. Most metals' empty p shells aren't projected on, so their neighbours' counts and shares take in part of that weight.", "The d shell of Pr is wide enough to take in part of the neighbours' states, so its weight in the filled states and at the Fermi level can be too high.", "These states are calculated without spin–orbit coupling, which would split Sn 5p.", "The remaining notes are on the crystal's structure and ground state.", "A real form can lie above another if it is made at high pressure or temperature. DFT can also misrank two forms, as r²SCAN puts rutile above anatase, and hcp Co above bcc.", "Pr is calculated as trivalent, with its 4f electrons held in the core, so their moment and levels are left out. Its PAW file is pslibrary's, regenerated with an added f projector that was set by agreement with VASP.", "The ground state's values with spin–orbit coupling are our DFT code's without it, plus the changes that VASP finds in r²SCAN, since our DFT code can't add it with our PAW files that hold 4f electrons in the core."], "caution": "The crystal's structure or ground state is in some doubt; see the notes after the results.", "structure": {"cell": {"a": 7.696, "b": 4.864, "c": 7.352}, "sites": [["Pr", "4c", 0.0334, 0.25, 0.1904], ["Ru", "4c", 0.3506, 0.25, 0.9417], ["Sn", "4c", 0.1941, 0.25, 0.6129]], "relaxed_in": "r²SCAN", "starting_structure": "a calculated one from the Materials Project"}, "values": {"filled_shells": {"Pr 5d": {"electrons_per_atom": 2.3, "centre_eV": -2.0, "lower_mark_eV": -5.7, "upper_mark_eV": -0.3}, "Ru 4d": {"electrons_per_atom": 7.5, "centre_eV": -1.75, "lower_mark_eV": -3.3, "upper_mark_eV": -0.6}, "Sn 5s": {"electrons_per_atom": 1.3, "centre_eV": -7.74, "lower_mark_eV": -8.3, "upper_mark_eV": -5.4}, "Sn 5p": {"electrons_per_atom": 2.6, "centre_eV": -2.69, "lower_mark_eV": -3.9, "upper_mark_eV": -0.7}}, "states_at_the_fermi_level_per_eV_per_atom": 0.58, "mean_states_per_eV_per_atom_in_ranges_from_the_fermi_level": {"−1.5 to 0 eV": 1.16, "−0.3 to 0 eV": 0.78, "0 to 0.3 eV": 0.57, "0 to 1.5 eV": 0.56}, "shares_at_the_fermi_level_percent": {"Ru 4d": 41, "Pr 5d": 28, "Sn 5p": 23, "Sn 5s": 1, "the rest": 7}, "states_at_the_fermi_level_per_eV_per_atom_of_its_element": {"Pr 5d": 0.49, "Ru 4d": 0.71, "Sn 5s": 0.018, "Sn 5p": 0.39}}, "ground_state": {"method": "r²SCAN", "program": "our DFT code", "energy_above_hull_meV_per_atom": 58, "magnetic_order_without_4f_moments": "none"}, "notes_on_the_results": {"notes": ["Within 1.5 eV of the Fermi level the density of states, per eV and atom and averaged over about 0.1 eV, is highest (1.74) at −1.15 eV. It stays above half of that from −1.93 to −0.73 eV, which reaches beyond those 1.5 eV. Within 1.5 eV of the Fermi level it is lowest (0.29) at +0.60 eV.", "The remaining notes are on the crystal's structure and ground state.", "Another structure of this formula, one built by analogy with a form of PrRuGe, in space group P4/nmm, lies 21 meV per atom below the crystal."]}, "run_times": {"this_property": ["Our DFT code, r²SCAN single point with density of states (12 atoms, 175 k-points, 1,134-point k-mesh for the density of states): 41 s on 16 vCPUs (AMD EPYC)."]}}